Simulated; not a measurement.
{"formula": "La8PtAs3Te4", "space_group": "R-3m", "property": "plasma frequency and Fermi velocity", "method": {"name": "r²SCAN+rVV10", "program": "The DFT code and BoltzTraP2 26.3.1", "known_error": "In our tests on 28 metals, its plasma frequencies missed the measured ones by 13% in the median and were mostly too high, most of all in the magnets Fe and FeSn, at 1.7 and 2.6 times the measured."}, "notes": ["BoltzTraP2 interpolated the bands from 344 irreducible k-points. The sums over the Fermi surface are at 300 K, without spin–orbit coupling. The plasma frequency is Drude's, unscreened. All electrons are taken to have one mean free path λ, which isn't calculated. Correlations that make electrons heavier are left out.", "These are the figures of the magnetic order that is given, and can change much with that order."], "caution": "The crystal's structure or ground state is in some doubt; see the notes after the results.", "structure": {"cell": {"a": 8.865, "c": 22.213}, "sites": [["La", "6c", 0, 0, 0.2583], ["La", "18h", 0.1633, 0.8367, 0.0737], ["Pt", "3a", 0, 0, 0], ["As", "9e", 0.5, 0, 0], ["Te", "3b", 0, 0, 0.5], ["Te", "9d", 0.5, 0, 0.5]], "relaxed_in": "r²SCAN+rVV10", "starting_structure": "a calculated one from the Alexandria database"}, "values": {"plasma_frequency_eV": 1.99, "rms_fermi_velocity_1e5_m_per_s": 3.62, "resistivity_times_mean_free_path_1e-16_ohm_m2": 49.6, "lowest_plasma_frequency_eV": 1.96, "highest_plasma_frequency_eV": 2.05, "resistivity_times_mean_free_path_along_best_axis_1e-16_ohm_m2": 45.4, "resistivity_times_mean_free_path_along_worst_axis_1e-16_ohm_m2": 51.9, "spin_polarisation_of_current_percent": 9}, "ground_state": {"method": "r²SCAN+rVV10", "program": "dft", "energy_above_hull_meV_per_atom": 28, "magnetic_order": "ferromagnetic"}, "notes_on_the_results": {"notes": ["The plasma frequency is 1.96 eV in the ab plane and 2.05 along c, with a root mean square of 1.99.", "The resistivity times λ is 51.9 × 10⁻¹⁶ Ω m² in the ab plane and 45.4 along c, with a harmonic mean of 49.6.", "The mean plasma frequency is 1.47 eV for the majority spin and 1.34 eV for the minority spin, which add in squares. In these sums the two spins have 0.12 and 0.25 states per eV and atom, with root-mean-square velocities of 4.72 and 2.97 × 10⁵ m/s. With one relaxation time, the current's spin polarisation is 9%, in favour of the majority spin.", "The remaining notes are on the crystal's structure and ground state.", "DFT often gives a metal weak moments that the real one lacks, so this one's may not be real."]}, "run_times": {"this_property": ["r²SCAN+rVV10 single point with band energies, 7 runs (16 atoms, 432 k-points, spin-polarised): from 40 s (bands at 28 k-points) to 4.0 min (bands at 344 k-points) on 16 vCPUs, summing to 17 min.", "BoltzTraP2, band interpolation and Boltzmann transport, 4 runs (16 atoms): from 3 s (11 bands, 28 irreducible k-points) to 4 s (12 bands, 344 irreducible k-points) on 4 vCPUs (AMD EPYC), summing to 13 s.", "Together these used 4.5 vCPU-hours."]}}